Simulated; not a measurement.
{"formula": "LiSrFeF6", "space_group": "P2_1/c", "property": "lattice thermal conductivity", "of": {"temperature_K": 300}, "method": {"name": "the phonons' Boltzmann equation with three-phonon, four-phonon and isotope scattering but none by spins, and wave-like tunnelling between branches, on forces from r²SCAN+U", "program": "The DFT code, phono3py 4.13 and FourPhonon 1.3, with our own scripts for the force constants", "known_error": "In our test of r²SCAN near 300 K on 7 crystals with such strongly damped phonons, it was typically a factor of 1.4 from the measured value, and mostly too low. None of those was a metal or a magnet, or held hydrogen."}, "notes": ["The crystal is taken as perfectly ordered, and any mixing of its elements on one kind of site, as in a solid solution, would usually lower the conductivity, and greatly if their masses differ widely.", "The conductivity is a mean over directions, for the perfect lattice as it is at 0 K, whether or not that survives to this temperature.", "The force constants were fitted to the forces in 70 randomly displaced supercells, with Born charges found by perturbation theory with PBEsol+U, on the crystal as relaxed in that, with a U of 3.5 eV on Fe.", "The forces are those of the antiferromagnetic state that was calculated, at 0 K. Heat that the spins carry is left out, and so is their scattering of phonons. That scattering would lower the lattice's part, above all where the spins are disordered. In our test at 300 K, MnF₂, MnO and MnTe, and NiO and Fe₂O₃ with a U, came out at 0.7 to 1.4 times their measured conductivities, but Cr₂O₃ at 3.4 times.", "The strongest bonds set the cubic forces' share, which says little of a loosely held atom.", "The carriers' medians are weighted by the heat that each mode carries, and that of the free path needn't be the product of the other two. These medians follow whichever modes still carry the heat, so more scattering can raise them.", "Branches are counted from the lowest at each wavevector.", "The phonons' mesh has 175 wavevectors, and a listed mode's share of the heat is that of all its equivalent wavevectors together. The modes nearest Γ also stand for the longer waves that the mesh misses, so their shares, and those of the lowest frequencies, depend on the mesh.", "Tunnelling between branches is in the conductivity, and is left out of the shares of the heat and of the medians.", "An element's sites are numbered in the order in which the structure lists them.", "The heat capacity and the diffusivity too are the vibrations' alone.", "Wavevectors q are in the reciprocal axes of the conventional cell.", "The remaining notes are on the crystal's structure and ground state.", "In our tests on five chlorides and bromides, the gap in r²SCAN with a U was up to 1.5 eV too narrow. We have tested no fluoride, whose gap may be several eV too narrow.", "r²SCAN+U can choose the wrong magnetic order, or give one to a crystal that really has none."], "caution": "Some of these results are doubtful; see the notes after them.", "values": {"conductivity_W_per_m_K": 1.5, "conductivity_by_axis_W_per_m_K": {"a": 1.7, "b": 1.4, "c": 1.3}, "isotopically_pure_conductivity_W_per_m_K": 1.5, "conductivity_in_100_nm_grains_W_per_m_K": 1.3, "conductivity_by_axis_within_one_100_nm_grain_W_per_m_K": {"a": 1.5, "b": 1.3, "c": 1.2}, "frequency_below_which_heat_is_carried_in_100_nm_grains_cm-1": {"50%": 49, "90%": 132}, "percent_of_heat_by_the_lowest_three_branches_in_100_nm_grains": 68, "lattice_thermal_diffusivity_mm2_per_s": 0.56, "isochoric_heat_capacity_MJ_per_m3_K": 2.69, "heat_carriers": {"median_free_path_nm": 14, "median_speed_km_per_s": 2.8, "median_lifetime_ps": 4.4, "percent_of_heat_capacity_that_carries_half_the_heat": 0.45}, "frequency_below_which_heat_is_carried_cm-1": {"50%": 45, "90%": 114}, "percent_of_heat_by_frequency_cm-1": {"0 to 25": 9, "25 to 50": 49, "50 to 75": 22, "75 to 100": 7, "100 to 125": 4, "125 to 150": 2, "150 to 175": 1, "175 to 200": 1, "200 to 225": 1, "over 225": 5}, "percent_of_heat_by_branch": {"1": 26, "2": 30, "3": 17, "4": 5, "5": 2, "6": 2, "7 to 108": 18}, "modes_that_carry_the_most_heat": [{"branch": 2, "at": "q = (0, 1/5, 0)", "equivalent_wavevectors": 2, "frequency_cm-1": 26, "speed_km_per_s": 3.3, "lifetime_ps": 19, "percent_of_heat": 3.9}, {"branch": 1, "at": "q = (0, 1/5, 1/5)", "equivalent_wavevectors": 4, "frequency_cm-1": 24, "speed_km_per_s": 2.5, "lifetime_ps": 20, "percent_of_heat": 3.7}, {"branch": 1, "at": "q = (1/7, 0, −1/5)", "equivalent_wavevectors": 2, "frequency_cm-1": 30, "speed_km_per_s": 3.1, "lifetime_ps": 18, "percent_of_heat": 3.2}, {"branch": 1, "at": "q = (1/7, 0, 0)", "equivalent_wavevectors": 2, "frequency_cm-1": 26, "speed_km_per_s": 3.0, "lifetime_ps": 15, "percent_of_heat": 3.1}, {"branch": 2, "at": "q = (1/7, 1/5, 0)", "equivalent_wavevectors": 4, "frequency_cm-1": 40, "speed_km_per_s": 3.3, "lifetime_ps": 7.4, "percent_of_heat": 2.9}, {"branch": 3, "at": "q = (1/7, 0, 0)", "equivalent_wavevectors": 2, "frequency_cm-1": 48, "speed_km_per_s": 5.1, "lifetime_ps": 4.7, "percent_of_heat": 2.9}, {"branch": 3, "at": "q = (0, 0, 1/5)", "equivalent_wavevectors": 2, "frequency_cm-1": 29, "speed_km_per_s": 4.4, "lifetime_ps": 9.9, "percent_of_heat": 2.9}, {"branch": 2, "at": "q = (0, 1/5, 1/5)", "equivalent_wavevectors": 4, "frequency_cm-1": 29, "speed_km_per_s": 3.6, "lifetime_ps": 6.8, "percent_of_heat": 2.7}], "heat_capacity_weighted_anharmonic_linewidth_percent_of_frequency": 6.8, "cubic_forces_at_classical_thermal_displacements_percent_of_harmonic": 21, "four_phonon_percent_of_heat_carrying_phonons_scattering": 11, "tunnelling_percent_of_conductivity": 35}, "structure": {"cell": {"a": 5.306, "b": 8.696, "c": 10.228, "beta": 92.68}, "sites": [["Li", "4e", 0.2039, 0.0814, 0.2598], ["Sr", "4e", 0.2504, 0.7005, 0.5029], ["Fe", "4e", 0.2932, 0.0828, 0.7399], ["F", "4e", 0.0247, 0.0406, 0.8632], ["F", "4e", 0.11, 0.2331, 0.6393], ["F", "4e", 0.1293, 0.5861, 0.148], ["F", "4e", 0.3834, 0.2421, 0.3519], ["F", "4e", 0.4053, 0.5939, 0.8566], ["F", "4e", 0.5125, 0.5371, 0.363]], "relaxed_in": "r²SCAN+U (U = 2.5 eV on Fe)", "starting_structure": "a calculated one from the Materials Project"}, "ground_state": {"method": "r²SCAN+U", "program": "dft", "energy_above_hull_meV_per_atom": 0, "magnetic_order": "antiferromagnetic", "kind_of_order_is_decided_in_this_method": false}, "notes_on_the_results": {"notes": ["The conductivity would be 8% higher without four-phonon scattering, and unchanged in the relaxation-time approximation.", "Our own correction for the longest sound waves, which phono3py's mesh samples poorly, gives 13% of the conductivity.", "The grains' walls are taken to scatter every phonon. The conductivity in grains includes 0.53 W/(m K) of tunnelling, which was calculated again with the walls' scattering added to the modes' widths. The values by axis within one grain include tunnelling.", "Tunnelling isn't calculated again for the mean values without four-phonon scattering and with one isotope of each element, but is held at 0.53 W/(m K).", "By the fitted force constants, the lowest optical mode at Γ is 68 cm⁻¹, with 50% of its kinetic energy on F (14% on F1), 24% on Fe and 23% on Sr; and the lowest mode of the waves that double the cell, at q = (0, 1/2, 0), is 41 cm⁻¹, with 49% of its kinetic energy on F, 29% on Sr and 20% on Fe. A mode can be low because its atoms are heavy, so these shares needn't show which atom is held most loosely.", "At 300 K its phonons are strongly damped. Heat then also shifts their frequencies, which is left out, and can change the value by a third or more.", "A separate calculation of its harmonic spectrum, by frozen waves, found no imaginary mode at its own wavevectors.", "The remaining notes are on the crystal's structure and ground state.", "The magnetic order is undecided, since the lowest states are too close to rank with confidence."]}, "run_times": {"this_property": ["Drawing of randomly displaced supercells: 5 s on 4 vCPUs (Intel Xeon).", "r²SCAN+U single point, 74 runs (spin-polarised): from 15 s (108 atoms, 4 k-points) to 2.5 min (180 atoms, 4 k-points) on 16 vCPUs, summing to 64 min.", "PBEsol+U single point (36 atoms, 24 k-points, spin-polarised): 27 s on 4 vCPUs (AMD EPYC).", "PBEsol+U single point (36 atoms, 90 k-points, spin-polarised): 53 s on 16 vCPUs (Intel Xeon).", "PBEsol+U relaxation (36 atoms, 24 k-points, spin-polarised, 4 steps): 14 s on 16 vCPUs (AMD EPYC).", "PBEsol+U single point with band energies, 2 runs (36 atoms, 90 k-points, spin-polarised): 36 s (bands at 37 k-points) and 77 s (bands at 76 k-points) on 16 vCPUs (AMD EPYC).", "PBEsol+U DFPT permittivity and Born charges with their ground state (36 atoms, 24 k-points, further k-points of its own for the field's response, spin-polarised): 42 s on 16 vCPUs (AMD EPYC).", "phono3py and FourPhonon, phonon Boltzmann transport with three-phonon scattering and randomly sampled four-phonon processes, after a fit of force constants to given forces (36 atoms, 175 three-phonon q-points): 15 min on 16 vCPUs (Intel Xeon).", "Together these used 22 vCPU-hours."]}}